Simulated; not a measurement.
{"formula": "ZnMnIn4S8", "space_group": "Cm", "property": "piezoelectric response", "method": {"name": "r²SCAN+rVV10, from the Berry phases and stresses of strained cells, the Born charges and the vibrations at Γ, at 0 K, with those charges from Berry phases, and with the electronic permittivity in PBEsol+U (U = 3.9 eV on Mn), in its magnetic order and averaged over that order's domains", "program": "dft", "known_error": "In our tests of r²SCAN on three crystals like wurtzite, d₃₃ was 2 to 20% from the measured one, and a soft crystal's coefficients, or those whose electrons' and atoms' parts largely cancel, can be much further off; none of those tests was on a magnet."}, "notes": ["The coefficients are the independent ones of one structural domain, in Voigt's notation, with x along a and y in the plane of a and b. e is for a held strain, and d for a free crystal. Both change sign in the inverted crystal.", "The remaining notes are on the crystal's structure and ground state.", "Without a U, the gap in r²SCAN+rVV10 of a compound with moments on an open d shell can be several times too narrow.", "r²SCAN+rVV10 can choose the wrong magnetic order, or give one to a crystal that really has none."], "caution": "Some of these results are doubtful; see the notes after them.", "structure": {"cell": {"a": 24.998, "b": 3.879, "c": 6.701, "beta": 95.28}, "sites": [["Zn", "2a", 0, 0, 0], ["Mn", "2a", 0.1474, 0, 0.3855], ["In", "2a", 0.3007, 0, 0.7715], ["In", "2a", 0.4986, 0, 0.5113], ["In", "2a", 0.6453, 0, 0.8917], ["In", "2a", 0.7997, 0, 0.2678], ["S", "2a", 0.0945, 0, 0.0434], ["S", "2a", 0.2037, 0, 0.7354], ["S", "2a", 0.344, 0, 0.4513], ["S", "2a", 0.4657, 0, 0.8435], ["S", "2a", 0.5982, 0, 0.5323], ["S", "2a", 0.7033, 0, 0.2445], ["S", "2a", 0.8449, 0, 0.9515], ["S", "2a", 0.9632, 0, 0.3121]], "relaxed_in": "r²SCAN+rVV10", "starting_structure": "a calculated one from the Materials Project"}, "values": {"largest_longitudinal_e_C_per_m2": 0.44, "largest_longitudinal_d_pC_per_N": 7.9, "largest_shear_d_pC_per_N": 7.5, "size_of_hydrostatic_d_pC_per_N": 7.0, "largest_longitudinal_g_mV_m_per_N": 95.4, "largest_thickness_coupling_k2_percent": 4.1, "largest_shear_thickness_coupling_k2_percent": 1.2, "largest_clamped_film_e31f_C_per_m2": 0.14, "largest_harvesting_figure_GPa": 0.21, "e_C_per_m2": {"e11": -0.44, "e12": -0.12, "e13": -0.12, "e15": -0.02, "e24": -0.04, "e26": 0.01, "e31": -0.03, "e32": -0.05, "e33": 0.04, "e35": 0.01}, "d_pC_per_N": {"d11": -7.8, "d12": 0.4, "d13": 0.4, "d15": -1.0, "d24": -1.7, "d26": 1.3, "d31": -0.7, "d32": -1.0, "d33": 1.2, "d35": 1.7}, "elastic_constants_GPa": {"C11": 58.8, "C12": 22.5, "C13": 23.9, "C22": 97.9, "C23": 43.3, "C33": 94.7, "C44": 27.9, "C55": 13.7, "C66": 12.0, "C15": 0.9, "C25": 1.7, "C35": -7.9, "C46": 2.4}}, "ground_state": {"method": "r²SCAN+rVV10", "program": "dft", "energy_above_hull_meV_per_atom": 37, "magnetic_order": "antiferromagnetic"}, "notes_on_the_results": {"notes": ["Perturbation theory here doesn't take r²SCAN with spin, so the electronic permittivity, on which k² and g rest in part, is PBEsol+U's. HSE06 gave no electronic permittivity. The response to a field didn't converge with the k-points of our usual mesh, and no finer one was run. So PBEsol stood in for HSE06, with a U of 3.9 eV on Mn. In our tests PBEsol+U's value was 8 to 34% above HSE06's in seven magnets, and 81% in one with a narrow gap, so it doesn't compare well with another crystal's in HSE06.", "The longitudinal e is largest in size along (x, y, z) = (1.00, 0.00, 0.07), at −0.44 C/m². Of that, −0.18 comes from the electrons with the atoms held, and −0.26 from the atoms' shifts, to which the vibration at 102 cm⁻¹ (42% In, 31% S and 26% Zn, by kinetic energy) gives −0.17.", "A plate's most nearly longitudinal thickness vibration has a coupling k² of up to 4.1%, with the plate's normal along (x, y, z) = (1.00, 0.00, 0.07). Along it, the static permittivity with the cell held is 8.9, and the stiffness against stretching is 59 GPa. A shear thickness vibration's k² is up to 1.2%, with the normal along (x, y, z) = (−0.78, 0.57, 0.28). Its motion is along (x, y, z) = (0.74, 0.52, 0.42), with an e of 0.17 C/m² in size and a stiffness at zero field of 26.0 GPa. The static permittivity along that normal is 10.3.", "In a film that its substrate holds in the plane, the transverse coefficient e₃₁,f, which is the charge on its faces for a stretch in the plane, is up to 0.14 C/m² in size, with the film's normal along (x, y, z) = (0.44, 0.23, 0.87). With that normal, e₃₁,f is −0.14 C/m² for a stretch along (x, y, z) = (0.89, −0.17, −0.41), against −0.05 for one across that. Of the −0.14, 0.00 comes from the electrons with the atoms held, and −0.14 from the atoms' shifts, to which the vibration at 273 cm⁻¹ (79% S and 21% In, by kinetic energy) gives −0.27. The harvesting figure e₃₁,f²/ε is up to 0.21 GPa, with the normal along (x, y, z) = (0.47, 0.20, 0.86), where the film's relative permittivity is 11.1.", "In size, the largest longitudinal d is 7.9 pC/N, along (x, y, z) = (1.00, 0.00, 0.06). The largest voltage coefficient g of a plate with electrodes on its faces, which is d over the free crystal's permittivity, both along its normal, is 95.4 mV m/N, along (x, y, z) = (1.00, 0.00, 0.07). The largest shear coefficient of any cut is 7.5 pC/N in size, with the field along (x, y, z) = (0.79, 0.00, 0.62), and the shear in a plane that contains the field. The hydrostatic coefficient, which is the polarisation that an equal pressure on all sides gives, is 7.0 pC/N in size.", "For comparison, the crystal was relaxed again and calculated wholly in PBEsol, with a U of 3.9 eV on Mn, without dispersion forces. Its volume there is 0.2% larger. Its gap on the k-mesh is then 0.75 eV. That gives a largest longitudinal e of 0.53 C/m² and d of 14.9 pC/N. That relaxation, and any run in PBEsol with phonons or Berry phases, count in this record's times, but not in its values."]}, "run_times": {"this_property": ["r²SCAN+rVV10 finite-difference Γ-point phonons with their ground state (28 atoms, 36 k-points, spin-polarised): 31 min on 16 vCPUs (AMD EPYC).", "r²SCAN+rVV10 single point with Berry-phase polarisation, 98 runs (28 atoms, spin-polarised): from 64 s (90 k-points) to 2.9 min (168 k-points) on 16 vCPUs, summing to 2.8 h.", "HSE06 single point (28 atoms, 18 k-points, spin-polarised): 2.1 min on 16 vCPUs (AMD EPYC).", "HSE06 DFPT permittivity and Born charges with their ground state (28 atoms, 18 k-points, spin-polarised): 1.9 h on 32 vCPUs (AMD EPYC).", "PBEsol+U single point, 3 runs (28 atoms, spin-polarised): from 17 s (18 k-points) to 47 s (60 k-points) on 16 vCPUs (AMD EPYC), summing to 99 s.", "PBEsol+U single point with band energies, 4 runs (28 atoms, 60 k-points, spin-polarised): from 61 s (bands at 29 k-points) to 2.3 min (bands at 131 k-points) on 16 vCPUs (AMD EPYC), summing to 6.7 min.", "PBEsol+U DFPT permittivity and Born charges with their ground state (28 atoms, 36 k-points, 90-point k-mesh for the density and further k-points of its own for the field's response, spin-polarised): 13 min on 32 vCPUs (AMD EPYC).", "PBEsol+U relaxation, 2 runs (28 atoms, spin-polarised): 47 s (60 k-points, 2 steps) and 1.7 min (36 k-points, 8 steps) on 16 vCPUs (AMD EPYC).", "PBEsol+U DFPT Γ-point phonons, permittivity and Born charges with their ground state (28 atoms, 36 k-points, 90-point k-mesh for the density and further k-points of its own for the field's response, spin-polarised): 11 min on 32 vCPUs (AMD EPYC).", "PBEsol+U single point with Berry-phase polarisation, 13 runs (28 atoms, 168 k-points, spin-polarised): 76 s to 2.0 min each on 16 vCPUs, summing to 22 min.", "Together these used 135 vCPU-hours."]}}